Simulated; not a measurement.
{"defect": "Sn in place of Ga", "place": "6.3 Å into the amorphous InGaZnO₄ from interface 1, amorphous InGaZnO₄ under amorphous SiO₂", "stack": "amorphous SiO₂ on amorphous InGaZnO₄ (model 2)", "series": ["Sn on the Ga site of amorphous InGaZnO₄ in a stack of amorphous SiO₂ on amorphous InGaZnO₄ (model 2), by its depth at interface 1, amorphous InGaZnO₄ under amorphous SiO₂"], "model": "The clean cell has 245 atoms and is 11.0 × 11.0 Å in the plane. It repeats 14 Å of amorphous InGaZnO₄ and 13 Å of amorphous SiO₂, with no vacuum. The periodic stack has 14 Å of amorphous InGaZnO₄ and 13 Å of amorphous SiO₂, with two abrupt interfaces and no hydrogen. Both glasses were melted and quenched together, with walls to keep their cations from mixing, on the learned potential NEP89, and then annealed on the learned potential PET-MAD, while a restraint kept the layers from polarising along the normal. This one was chosen from 8 that r²SCAN relaxed, by their energies, gaps, built-in fields and odd coordinations. r²SCAN aged it by keeping whichever of 280 local disturbances lowered it, and relaxed its atoms and its period at a fixed area. It is one model of many possible local structures.", "method": "Plane-wave PAW DFT in our DFT code, with waves that fade out about a cutoff of 510 eV and end at 561, the one k-point (¼, ¼, ¼) and 0.01 eV of Gaussian smearing. The meta-GGA r²SCAN and the screened hybrid HSE06 each relaxed all the atoms, at a fixed lattice. The learned potential PET-MAD, which knows no charge, relaxed 50 starts near this site and proposed 18 forms. Rough neutral single points, and then the relaxed states' orbitals, suggested which charges could be stable with the Fermi level between about -0.3 and 2.9 eV on HSE06's scale below. No charge past ±4 was tried, nor past ±2 in a cell that differs from the clean one only by an O atom or an added H. r²SCAN relaxed the likeliest forms, and some that were built by rule, with the charge +1 or 0. In each charge that it held, it also relaxed any new form among the lowest two that another learned potential found from those forms and 32 or more distortions. That search had two rounds, whose starts and forms are counted together, repeats included. The second had more and other distortions, and handed up to twice as many forms to r²SCAN. In the end each charge's Gaussian was moved across the layers from the defect's centre, by its fitted dipole over that charge and by 4 Å at most. The dipole was fitted again there, and that correction is the one used unless it gave a lower energy. The forms were then ranked again. HSE06 relaxed the lowest of them and further starts, with the charge +1 or 0. Each charge's lowest state was then solved again, in every functional, with a free spin and a search for lower electronic states. A charge counts only if it stays at the defect. Its periodic images are removed by this study's own solution of Komsa and Pasquarello's model, with a Gaussian charge and a fitted dipole between layers of calculated permittivity, lined up at the far atoms. As a check, HSE06 relaxed each state again in a cell of twice the area, without that search. A layer's band edges are calculated apart, in the same functional on a k-mesh, and lined up by the potential at its inner atoms. They are the bulk material's, and lack a thin layer's confinement, though a monolayer's are those of the lone sheet. A crystal's have r²SCAN's shift from spin–orbit coupling, which nothing else has, and a glass's lie in the tails of its bands. No energy has vibrations or temperature.", "known_errors": "Against 10 measured levels of dangling bonds at Si and SiC under SiO₂, HSE06 was 0.58 eV off on average (28% of the gap). That failed our check, as it did no better between like cases than predicting no change. On Si its +1/0 levels were on average 0.31 eV too low (28%), and its 0/−1 levels 0.13 eV too high (12%). On SiC those of a C adatom over a second-layer C, which may not be the measured centre, were 2.01 eV too high (62%). Against 46 measured levels of main-group defects in bulk crystals, placed in the middle of such stacks' channels, HSE06 gave a value for 43, and was 0.13 eV off on average (7% of the gap). That missed our marks, but beat predicting no change between like cases. Against 24 measured levels of transition metals placed likewise, HSE06 was 0.18 eV off on average (13% of the gap). That passed our check. Against 9 measured levels in insulators, which are less surely assigned, HSE06 gave a value for 7, and was 0.54 eV off on average (8% of the insulator's calculated gap), mostly too low. That missed our marks, but beat predicting no change between like cases. Against 36 measured valence offsets at insulators, HSE06 was 0.73 eV off on average (36% of their size), mostly too low. That missed our marks, but beat predicting no change between like cases. HSE06's isotropic hyperfine couplings were a median of 22% from 9 measured ones. That missed our marks, but beat predicting no change between like cases. This stack's HSE06 barrier for holes from amorphous InGaZnO₄ into amorphous SiO₂, as a mean over its interfaces, is 0.48 eV (30%) under one laboratory's measurement. A 4×4 k-mesh moved r²SCAN's formation energies of seven defects by up to 0.03 eV (about 1%) in a stack on Si that is 12 Å wide, and a Si vacancy's by 0.18 eV (about 5%) in one of 11 Å. The search for forms had one round unless the method says two, and it can miss a lower one, above all in a glass. After one round, a harder search put some charge over 0.1 eV lower in r²SCAN in 18 of 70 random defects, by 0.55 eV on average (19% of those formation energies) and up to 1.3. After two, a third round did so in 8 of 50 others, by 0.47 eV on average (23% of those formation energies) and up to 1.0. A state with fewer than two unpaired electrons had our DFT code's light search for lower electronic states, and its standard one lowered none of 180 such states. In 139 defects, VASP's r²SCAN levels on the same structures differed by 0.02 eV on average (0.8% of the first layer's HSE06 gap).", "notes": ["In charge +1 the atoms ended in different forms in HSE06 and r²SCAN, so part of their difference is one of structure.", "None of the other charges that were tried gave HSE06 a deep level in that range. This cell can't show a shallow level."], "conventions": "Edges, levels and orbitals count from each functional's own valence edge of amorphous InGaZnO₄, where that layer comes nearest to the defect. A formation energy has the Fermi level there, and exchanges atoms with grey Sn and α-Ga. A solid element has its r²SCAN structure, a dense k-mesh, and no spin unless it's Cr, Mn, Fe, Co or Ni. A hybrid's energy for a metal is a doubtful zero, as the program often warned there of an unstable state, and its search lowered Co and Ni by 0.1 to 0.3 eV an atom. Atoms keep their numbers in the clean stack. The near atoms' places count from the defect's centre, with z across the layers. Each is at its periodic image nearest that, so a bond may cross the cell's edge. An IAO charge is an atom's charge in our DFT code's intrinsic atomic orbitals.", "the_site_in_the_clean_stack_in_HSE06": {"atoms": [{"atom": "Ga1", "bonds_angstrom": ["O 1.803", "O 1.834", "O 1.886", "O 1.894"], "bond_angles_degrees": [95.7, 96.0, 105.1, 116.2, 118.1, 124.9], "iao_charge": 1.02}]}, "band_edges_eV": {"HSE06": {"amorphous InGaZnO₄": {"valence": 0.0, "conduction": 2.62}, "amorphous SiO₂": {"valence": -1.45, "conduction": 6.03}}, "HISS": {"amorphous InGaZnO₄": {"valence": 0.0, "conduction": 3.55}, "amorphous SiO₂": {"valence": -1.61, "conduction": 6.93}}, "TASK": {"amorphous InGaZnO₄": {"valence": 0.0, "conduction": 2.47}, "amorphous SiO₂": {"valence": -1.69, "conduction": 6.81}}, "r²SCAN": {"amorphous InGaZnO₄": {"valence": 0.0, "conduction": 1.51}, "amorphous SiO₂": {"valence": -1.44, "conduction": 4.92}}}, "lowest held charges as the Fermi level rises through the gap of amorphous InGaZnO₄": {"HSE06": ["+1"], "HISS": ["+1"], "TASK": ["+1"], "r²SCAN": ["+1"]}, "charge_states": [{"charge": "+1", "formation_energy_eV": {"HSE06": -0.7, "HISS": -1.04, "r²SCAN": -0.01}, "in_HSE06": {"net_spin_moment_mu_B": 0, "atoms": [{"atom": "Sn246", "bonds_angstrom": {"O110": 1.979, "O88": 1.981, "O80": 1.995, "O214": 2.017, "O77": 2.122}, "iao_charge": 1.72}, {"atom": "Ga11", "bonds_angstrom": {"O191": 1.915, "O77": 1.917, "O119": 1.92, "O76": 2.055, "O212": 2.06}, "iao_charge": 1.08, "iao_charge_in_the_clean_stack": 1.08}, {"atom": "O110", "bonds_angstrom": {"Ga4": 1.877, "Sn246": 1.979, "In25": 2.149}, "bond_angles_degrees": [106.6, 123.0, 124.8], "iao_charge": -0.81, "iao_charge_in_the_clean_stack": -0.76}, {"atom": "Ga12", "bonds_angstrom": {"O127": 1.841, "O122": 1.847, "O77": 1.866, "O86": 1.928}, "bond_angles_degrees": [89.5, 91.4, 108.4, 113.9, 121.8, 135.3], "iao_charge": 1.05, "iao_charge_in_the_clean_stack": 1.05}, {"atom": "O80", "bonds_angstrom": {"Ga3": 1.914, "Sn246": 1.995, "Zn55": 2.015}, "bond_angles_degrees": [102.9, 112.2, 128.5], "iao_charge": -0.94, "iao_charge_in_the_clean_stack": -0.8}, {"atom": "Ga15", "bonds_angstrom": {"O230": 1.832, "O89": 1.868, "O119": 1.875, "O202": 1.876}, "bond_angles_degrees": [91.7, 98.1, 106.9, 109.2, 116.1, 133.1], "iao_charge": 1.1, "iao_charge_in_the_clean_stack": 1.09}, {"atom": "O191", "bonds_angstrom": {"Ga11": 1.915, "Ga17": 1.966, "In30": 2.184}, "bond_angles_degrees": [104.6, 119.1, 132.1], "iao_charge": -0.79, "iao_charge_in_the_clean_stack": -0.77}, {"atom": "In24", "bonds_angstrom": {"O181": 2.096, "O79": 2.162, "O76": 2.183, "O99": 2.222, "O122": 2.249, "O212": 2.318}, "iao_charge": 1.24, "iao_charge_in_the_clean_stack": 1.24}], "new_bonds_angstrom": {"Ga2–O133": 2.04, "Ga11–O76": 2.05, "In24–O212": 2.32, "In40–O78": 2.29, "Zn55–O80": 2.01, "O77–Sn246": 2.12, "O80–Sn246": 1.99, "O88–Sn246": 1.98, "O110–Sn246": 1.98, "O214–Sn246": 2.02}, "broken_bonds_angstrom": {"Ga11–O110": 3.17, "Ga12–O80": 2.48, "Ga15–O191": 2.7, "In24–O77": 3.13, "In25–O119": 3.13, "Zn55–O133": 3.02}, "largest_move_of_a_host_atom_angstrom": {"within 5 Å": 1.14, "beyond": 0.33}, "included_correction_for_periodic_images_eV": 0.07, "near_atoms_angstrom": {"Sn246": [0.0, 0.0, 0.0], "O110": [1.77, -0.47, -0.76], "O88": [-0.79, 0.95, -1.55], "O80": [-1.59, -1.17, 0.28], "O214": [-0.76, 1.44, 1.19], "O77": [0.73, -1.23, 1.57], "Zn57": [-1.3, 2.7, -0.46], "O208": [1.91, 2.25, -0.76], "Ga3": [-1.4, -2.87, -0.57], "Zn52": [0.55, 2.04, 2.52], "Ga12": [-0.55, -2.49, 2.11], "O109": [0.47, -3.26, -0.65], "Ga4": [3.06, 0.77, -1.31], "Zn51": [-2.16, 0.0, -2.65], "Ga11": [2.52, -1.14, 2.24], "Zn55": [-3.54, -0.73, -0.02], "In40": [-2.26, 0.46, 2.78], "In25": [2.11, -2.26, -1.9], "O212": [1.94, 0.68, 3.01], "O122": [-1.12, -1.39, 3.48], "O127": [-1.9, -3.41, 1.28], "O119": [3.06, -2.56, 1.07], "O181": [-0.65, 1.29, 3.99], "In24": [0.54, -0.33, 4.56], "O86": [0.36, -4.15, 2.45], "O191": [4.35, -0.58, 2.2], "O76": [1.97, -1.9, 4.07], "O230": [-5.02, -1.93, -0.56], "Ga15": [4.88, -2.74, 0.67], "In30": [5.3, 1.27, 1.54], "O202": [-4.95, -2.72, 2.13], "O79": [-0.76, -1.04, 6.14], "O99": [2.22, 0.33, 5.86], "O89": [4.64, -4.5, 0.1], "Ga17": [-5.38, -1.37, 3.48]}}, "change of HSE06's formation energy in a cell of twice the area, eV": -0.09, "higher_forms_without_the_electronic_search": {"HSE06": [{"eV_higher": 0.03, "net_spin_moment_mu_B": 0, "new_bonds_angstrom": {"Ga2–O133": 2.03, "In40–O78": 2.32, "Zn55–O80": 1.98, "O77–Sn246": 2.15, "O80–Sn246": 1.98, "O88–Sn246": 1.96, "O110–Sn246": 2.04, "O214–Sn246": 2.0}, "broken_bonds_angstrom": {"Ga12–O80": 2.57, "In24–O77": 3.15, "Zn55–O133": 3.01}}], "r²SCAN": [{"eV_higher": 0.04, "net_spin_moment_mu_B": 0, "new_bonds_angstrom": {"Ga2–O133": 2.05, "Ga11–O76": 2.07, "In24–O212": 2.33, "Zn55–O80": 2.01, "O77–Sn246": 2.12, "O80–Sn246": 2.01, "O88–Sn246": 1.99, "O110–Sn246": 1.99, "O214–Sn246": 2.03}, "broken_bonds_angstrom": {"Ga11–O110": 3.13, "Ga12–O80": 2.45, "Ga15–O191": 2.7, "In24–O77": 3.11, "In25–O119": 3.06, "Zn55–O133": 2.99}}, {"eV_higher": 0.98, "net_spin_moment_mu_B": 0, "new_bonds_angstrom": {"In30–O111": 2.27, "In30–O212": 2.27, "In40–O78": 2.21, "O80–Sn246": 1.93, "O88–Sn246": 1.92, "O110–Sn246": 2.15, "O214–Sn246": 1.95, "O215–Sn246": 2.25}, "broken_bonds_angstrom": {"In30–O191": 2.55, "In30–O215": 4.34, "In40–O214": 3.04, "Zn57–O88": 2.55}}]}}], "charges_tried_and_not_held": {"HSE06": {"0": "an electron lay in the stack's own empty states, wholly or in part"}, "r²SCAN": {"0": "an electron lay in the stack's own empty states, wholly or in part"}}, "agreement_of_the_functionals": {"formation_energies_of_one_sign": "1 of 1"}, "run_times": ["r²SCAN relaxation in our DFT code, 13 runs (245 atoms): 64 to 439 s each on 16 vCPUs (AMD EPYC, Intel Xeon).", "search of the defect's forms with the learned potential PET-MAD, 2 runs (245 atoms): 256 to 397 s each on 16 vCPUs (AMD EPYC).", "r²SCAN single point with a search for lower states in our DFT code, 2 runs (245 atoms): 119 to 147 s each on 16 vCPUs (AMD EPYC).", "r²SCAN rough single points on the proposed forms in our DFT code, 3 runs (245 atoms): 96 to 245 s each on 16 vCPUs (AMD EPYC, Intel Xeon).", "relaxations with a learned potential, and not DFT, 2 runs (245 atoms): 8 to 11 s each on one shared H100.", "HSE06 relaxation in our DFT code (245 atoms): 499 s on 16 vCPUs (AMD EPYC).", "HSE06 single point with a search for lower states in our DFT code, 2 runs (245 atoms): 33 to 36 s each on one H200.", "HSE06 relaxation in our DFT code, 4 runs (245 to 490 atoms): 16 to 29 s each on one H200.", "r²SCAN single point with a search for lower states in our DFT code (245 atoms): 13 s on one H100.", "HISS single point with a search for lower states in our DFT code, 2 runs (245 atoms): 59 to 61 s each on one H200.", "TASK single point with a search for lower states in our DFT code, 2 runs (245 atoms): 143 to 170 s each on 16 vCPUs (AMD EPYC).", "r²SCAN relaxation in our DFT code (245 atoms): 11 s on one H100.", "HSE06 relaxation in our DFT code (490 atoms): 701 s on 60 vCPUs (AMD EPYC)."]}